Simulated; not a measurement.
{"formula": "BeH2", "space_group": "Ibam", "property": "relaxed structure and ground state", "method": {"name": "AM05", "program": "VASP 6.6.1", "in_general": "The crystal is relaxed with density functional theory in VASP, a plane-wave PAW code, using AM05, a GGA functional, with spin. DFT starts from a learned potential's guess (PET-MAD or PET-OMat) where that lies near the starting structure, and from the starting structure too where the guess goes far. A few collinear magnetic orders are tried wherever a moment survives, and the relaxation keeps the starting symmetry unless such an order lowers it. All this is at 0 K, for perfectly ordered crystals, without zero-point energy, spin–orbit coupling, a Hubbard U or long-range dispersion forces. VASP gives the energies, forces and stresses, and our own optimiser moves the atoms and the cell, with the stress corrected for the finite cutoff.", "caveats": ["H₂ and N₂ may have been run in smaller boxes in this functional, which moves their energies by about 4 and 3 meV per atom."]}, "values": {"volume_Å3_per_atom": 7.57, "density_g_per_cm3": 0.81, "formation_energy_eV_per_atom": 0.017, "band_gap_eV": 4.97, "least_direct_gap_eV": 4.97, "magnetic_order": "none"}, "structure": {"cell": {"a": 4.066, "b": 8.832, "c": 7.589}, "sites": [["Be", "4a", 0, 0, 0.25], ["Be", "8j", 0.1159, 0.168, 0], ["H", "8j", 0.2381, 0.8174, 0], ["H", "16k", 0.2352, 0.0893, 0.1534]], "relaxed_in": "AM05", "starting_structure": "a measured one from the Crystallography Open Database", "before_relaxation": {"space_group": "Ibam", "cell": {"a": 4.16, "b": 9.082, "c": 7.707}, "sites": [["Be", "4a", 0, 0, 0.25], ["Be", "8j", 0.1253, 0.1699, 0], ["H", "8j", 0.2177, 0.8055, 0], ["H", "16k", 0.1949, 0.0895, 0.1515]]}}, "measured": ["Measured at an unlisted temperature: a = 4.160 Å, b = 9.082 Å and c = 7.707 Å (Smith et al., Solid State Communications 67, 491, 1988; COD 1540992). The relaxed volume is 6.4% smaller. In the measured cell, the relaxed fractional coordinates put every atom but H within 0.05 Å of its measured place, and every H within 0.17 Å. A measured place of H is often rough, above all where it was found with X-rays, which hardly see H and put it too near the atom that it is bonded to."], "notes_on_the_results": {"notes": ["Relaxed BeH₂: space group Ibam, 18 atoms in the primitive cell, 7.57 Å³ per atom, 0.81 g/cm³", "Neighbours: Be1 has 4 H at 1.44 Å [BeH₄ tetrahedron, angles 97 to 119°]. Be2 has 4 H (2 at 1.44 and 2 at 1.45 Å) [BeH₄ tetrahedron]. H1 has 2 Be at 1.45 Å (119° apart). H2 has 2 Be at 1.44 Å (117° apart). The shortest Be–Be distance is 2.45 Å.", "Formation energy: 0.017 eV per atom, from hcp Be (space group P6_3/mmc) and H₂ molecules.", "Magnetism: no moments survive from a start with parallel spins.", "Band gap (AM05): 4.97 eV, direct, at the zone-boundary point k = (0, 1, 0). Here k is in the reciprocal axes of the conventional cell."]}, "run_times": {"this_calculation": ["VASP, AM05 single point, 2 runs (18 atoms): 18 s (45 k-points, spin-polarised, light settings) and 24 s (144 k-points) on 32 vCPUs.", "The learned potential PET-OMat, finite-difference Hessian to precondition DFT's relaxation (18 atoms): 10 s on 4 vCPUs (AMD EPYC).", "VASP, AM05 relaxation (18 atoms, 45 k-points, 4 steps): 28 s on 32 vCPUs (Intel Xeon).", "VASP, AM05 single point with band energies (18 atoms, 81 k-points, bands at 80 k-points): 31 s on 32 vCPUs (AMD EPYC).", "Together these used 55 vCPU-minutes."]}}